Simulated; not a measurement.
{"formula": "LaScIn6", "space_group": "P4/mmm", "property": "plasma frequency and Fermi velocity", "method": {"name": "r²SCAN", "program": "The DFT code and BoltzTraP2 26.3.1", "known_error": "In our tests on 28 metals, its plasma frequencies missed the measured ones by 13% in the median and were mostly too high, most of all in the magnets Fe and FeSn, at 1.7 and 2.6 times the measured."}, "notes": ["BoltzTraP2 interpolated the bands from 1680 irreducible k-points. The sums over the Fermi surface are at 300 K, without spin–orbit coupling. The plasma frequency is Drude's, unscreened. All electrons are taken to have one mean free path λ, which isn't calculated. Correlations that make electrons heavier are left out."], "values": {"plasma_frequency_eV": 5.37, "rms_fermi_velocity_1e5_m_per_s": 7.31, "resistivity_times_mean_free_path_1e-16_ohm_m2": 13.7, "lowest_plasma_frequency_eV": 5.35, "highest_plasma_frequency_eV": 5.41, "resistivity_times_mean_free_path_along_best_axis_1e-16_ohm_m2": 13.2, "resistivity_times_mean_free_path_along_worst_axis_1e-16_ohm_m2": 13.9}, "structure": {"cell": {"a": 4.648, "c": 9.216}, "sites": [["La", "1a", 0, 0, 0], ["Sc", "1b", 0, 0, 0.5], ["In", "1c", 0.5, 0.5, 0], ["In", "1d", 0.5, 0.5, 0.5], ["In", "4i", 0, 0.5, 0.265]], "relaxed_in": "r²SCAN", "starting_structure": "a calculated one from the Alexandria database"}, "ground_state": {"method": "r²SCAN", "program": "dft", "energy_above_hull_meV_per_atom": 7, "magnetic_order": "none"}, "notes_on_the_results": {"notes": ["The plasma frequency is 5.35 eV in the ab plane and 5.41 along c, with a root mean square of 5.37. On their own k-mesh, these sums have 0.51 states per eV and atom at the Fermi level.", "The resistivity times λ is 13.9 × 10⁻¹⁶ Ω m² in the ab plane and 13.2 along c, with a harmonic mean of 13.7."]}, "run_times": {"this_property": ["r²SCAN single point with band energies, 2 runs (8 atoms, 216 k-points): 13 s (bands at 50 k-points) and 16 s (bands at 108 k-points) on 4 vCPUs (AMD EPYC).", "r²SCAN single point with band energies, 7 runs (8 atoms, 216 k-points): from 10 s (bands at 320 k-points) to 34 s (bands at 1,680 k-points) on 16 vCPUs (AMD EPYC), summing to 1.9 min.", "BoltzTraP2, band interpolation and Boltzmann transport, 5 runs (8 atoms, 5 bands): from 11 s (256 irreducible k-points) to 29 s (1,680 irreducible k-points) on 4 vCPUs (AMD EPYC), summing to 78 s.", "Together these used 38 vCPU-minutes."]}}